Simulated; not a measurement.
{"series": "Atoms on a site of Sn, in monolayer SnS₂", "what_changes": "what is put in", "about": "These values are gathered from the members' own records, and the series may have further members that aren't given here. A pair of members is compared in the methods that have both. The methods disagree on it if two put it in opposite orders, each by more than any stated margin, and it's otherwise too close to tell if one is within that margin. Signs are counted likewise. A percentage is null where the mean size is within the margin. Agreement between methods doesn't show that they're right.", "quantities": [{"quantity": "the neutral defect's formation energy, with every element from its own phase, in eV", "methods_and_checks": ["Plane-wave DFT, of single defects or pairs in free-standing monolayers, in cells of 72 to 252 sites at Γ, with no spin–orbit coupling. Each charge's lowest shape and spin was searched for, and charged cells are corrected to a lone defect. HSE06, r²SCAN+rVV10 and rev-vdW-DF2 are relaxed on their own lattices. The screened hybrid, whose exact exchange follows the sheet's screening, is a single point on HSE06's structure. X_Y is X on a site of Y, v a vacancy, ad an adatom and i an interstitial. The levels missed their lab check, by about 15% of the gap against 12 that were measured on substrates, and ordered those no better than chance. HSE06's type of doping was right in 24 of 26 cases. No formation energy was checked against a measurement."], "members": [{"member": "v_Sn", "note": "At the charge 0 the same atoms were 0.6 eV lower as another defect, in HSE06, which isn't counted. The defect bends or strains the whole cell, so its energies depend on the cell's size, and a substrate would change them.", "HSE06": 4.18, "r²SCAN+rVV10": 4.45, "rev-vdW-DF2": 3.87}, {"member": "Be_Sn", "HSE06": 0.94, "r²SCAN+rVV10": 1.21, "rev-vdW-DF2": 0.71}, {"member": "B_Sn", "note": "At the charge 0, r²SCAN+rVV10 has another shape or spin than HSE06, and rev-vdW-DF2 starts from that.", "HSE06": 2.25, "r²SCAN+rVV10": 2.52, "rev-vdW-DF2": 1.85}, {"member": "C_Sn", "HSE06": 4.59, "r²SCAN+rVV10": 4.72, "rev-vdW-DF2": 4.18}, {"member": "Na_Sn", "note": "At the charge 0 the same atoms were 0.2 eV lower as another defect, in HSE06, which isn't counted.", "HSE06": 2.04, "r²SCAN+rVV10": 2.18, "rev-vdW-DF2": 1.82}, {"member": "Mg_Sn", "HSE06": -0.18, "r²SCAN+rVV10": 0.01, "rev-vdW-DF2": -0.22}, {"member": "Al_Sn", "note": "In rev-vdW-DF2 a carrier spreads over the cell, unlike in HSE06.", "HSE06": -0.27, "r²SCAN+rVV10": -0.17}, {"member": "Si_Sn", "HSE06": -0.08, "r²SCAN+rVV10": 0.04, "rev-vdW-DF2": -0.09}, {"member": "P_Sn", "HSE06": 2.27, "r²SCAN+rVV10": 2.23, "rev-vdW-DF2": 1.84}, {"member": "S_Sn", "note": "At the charge 0, r²SCAN+rVV10 has another shape or spin than HSE06, and rev-vdW-DF2 starts from that.", "HSE06": 3.41, "r²SCAN+rVV10": 3.4, "rev-vdW-DF2": 2.75}, {"member": "Sc_Sn", "note": "At the charge 0, r²SCAN+rVV10 has another shape or spin than HSE06, and rev-vdW-DF2 starts from that.", "HSE06": -2.36, "r²SCAN+rVV10": -2.35, "rev-vdW-DF2": -2.3}, {"member": "Ti_Sn", "HSE06": -2.46, "r²SCAN+rVV10": -2.32, "rev-vdW-DF2": -2.19}, {"member": "V_Sn", "note": "Its reservoir is a metal that HSE06 suits poorly.", "HSE06": -1.19, "r²SCAN+rVV10": -0.75, "rev-vdW-DF2": -0.62}, {"member": "Cr_Sn", "note": "Its reservoir is a metal that HSE06 suits poorly.", "HSE06": -0.02, "r²SCAN+rVV10": -0.01, "rev-vdW-DF2": 0.13}, {"member": "Mn_Sn", "note": "Its reservoir is a metal that HSE06 suits poorly.", "r²SCAN+rVV10": -0.6, "rev-vdW-DF2": -0.15}, {"member": "Fe_Sn", "note": "Its reservoir is a metal that HSE06 suits poorly.", "HSE06": 0.92, "r²SCAN+rVV10": 0.98, "rev-vdW-DF2": 0.74}, {"member": "Co_Sn", "note": "Its reservoir is a metal that HSE06 suits poorly.", "HSE06": 1.18, "r²SCAN+rVV10": 1.29, "rev-vdW-DF2": 0.97}, {"member": "Ni_Sn", "note": "Its reservoir is a metal that HSE06 suits poorly.", "HSE06": 1.21, "r²SCAN+rVV10": 1.11, "rev-vdW-DF2": 0.85}, {"member": "Cu_Sn", "note": "At the charge 0, r²SCAN+rVV10 has another shape or spin than HSE06, and rev-vdW-DF2 starts from that.", "HSE06": 2.76, "r²SCAN+rVV10": 2.7, "rev-vdW-DF2": 2.39}, {"member": "Zn_Sn", "HSE06": 1.41, "r²SCAN+rVV10": 1.68, "rev-vdW-DF2": 1.33}, {"member": "Ga_Sn", "note": "At the charge 0, r²SCAN+rVV10 has another shape or spin than HSE06, and rev-vdW-DF2 starts from that.", "HSE06": 1.11, "r²SCAN+rVV10": 1.17, "rev-vdW-DF2": 1.0}, {"member": "Ge_Sn", "HSE06": 0.81, "r²SCAN+rVV10": 0.9, "rev-vdW-DF2": 0.71}, {"member": "As_Sn", "HSE06": 2.0, "r²SCAN+rVV10": 2.01, "rev-vdW-DF2": 1.65}, {"member": "Y_Sn", "note": "In r²SCAN+rVV10 and rev-vdW-DF2 a carrier spreads over the cell, unlike in HSE06.", "HSE06": -2.34, "r²SCAN+rVV10": -2.53, "rev-vdW-DF2": -2.5}, {"member": "Zr_Sn", "HSE06": -3.35, "r²SCAN+rVV10": -3.21, "rev-vdW-DF2": -2.97}, {"member": "Nb_Sn", "HSE06": -1.33, "r²SCAN+rVV10": -1.15, "rev-vdW-DF2": -1.17}, {"member": "Mo_Sn", "HSE06": 0.0, "r²SCAN+rVV10": 0.16, "rev-vdW-DF2": 0.15}, {"member": "Ru_Sn", "note": "Its reservoir is a metal that HSE06 suits poorly.", "HSE06": 0.52, "r²SCAN+rVV10": 0.89, "rev-vdW-DF2": 0.78}, {"member": "Pd_Sn", "note": "Its reservoir is a metal that HSE06 suits poorly.", "HSE06": 0.54, "r²SCAN+rVV10": 0.68, "rev-vdW-DF2": 0.39}, {"member": "Ag_Sn", "HSE06": 3.3, "r²SCAN+rVV10": 2.96, "rev-vdW-DF2": 2.56}, {"member": "Cd_Sn", "note": "At the charge 0, r²SCAN+rVV10 has another shape or spin than HSE06, and rev-vdW-DF2 starts from that.", "HSE06": 1.77, "r²SCAN+rVV10": 2.03, "rev-vdW-DF2": 1.77}, {"member": "In_Sn", "HSE06": 1.13, "r²SCAN+rVV10": 0.87, "rev-vdW-DF2": 0.87}, {"member": "Sb_Sn", "HSE06": 1.28, "r²SCAN+rVV10": 1.28, "rev-vdW-DF2": 1.04}, {"member": "La_Sn", "note": "At the charge 0, r²SCAN+rVV10 has another shape or spin than HSE06, and rev-vdW-DF2 starts from that.", "HSE06": -2.08, "r²SCAN+rVV10": -2.08, "rev-vdW-DF2": -2.14}, {"member": "Hf_Sn", "HSE06": -3.44, "r²SCAN+rVV10": -3.28, "rev-vdW-DF2": -3.04}, {"member": "Ta_Sn", "HSE06": -1.39, "r²SCAN+rVV10": -1.21, "rev-vdW-DF2": -1.32}, {"member": "W_Sn", "HSE06": 0.31, "r²SCAN+rVV10": 0.48, "rev-vdW-DF2": 0.25}, {"member": "Re_Sn", "note": "Its reservoir is a metal that HSE06 suits poorly.", "HSE06": 0.33, "r²SCAN+rVV10": 0.7, "rev-vdW-DF2": 0.75}, {"member": "Os_Sn", "note": "Its reservoir is a metal that HSE06 suits poorly.", "HSE06": 0.86, "r²SCAN+rVV10": 1.17, "rev-vdW-DF2": 0.95}, {"member": "Ir_Sn", "note": "Its reservoir is a metal that HSE06 suits poorly.", "HSE06": 0.16, "r²SCAN+rVV10": 0.47, "rev-vdW-DF2": 0.19}, {"member": "Pt_Sn", "note": "Its reservoir is a metal that HSE06 suits poorly.", "HSE06": -0.4, "r²SCAN+rVV10": -0.06, "rev-vdW-DF2": -0.28}, {"member": "Au_Sn", "HSE06": 2.47, "r²SCAN+rVV10": 2.39, "rev-vdW-DF2": 2.02}, {"member": "Pb_Sn", "HSE06": 1.47, "r²SCAN+rVV10": 1.41, "rev-vdW-DF2": 1.34}, {"member": "Bi_Sn", "HSE06": 1.64, "r²SCAN+rVV10": 1.57, "rev-vdW-DF2": 1.31}]}, {"quantity": "the (+1/0) level, in eV above the middle of each method's own gap"}, {"quantity": "the (0/-1) level, in eV above the middle of each method's own gap"}]}